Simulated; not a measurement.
{"formula": "Co3N", "space_group": "P6_322", "property": "orbital make-up of the electronic states", "method": {"name": "r²SCAN, with Löwdin's projections of the states", "program": "our DFT code", "known_error": "In our tests on 61 crystals, our DFT code and VASP agreed within 0.05 eV on a centre and 1 point on a share nine times in ten, but another choice of orbitals often changes a share by 10 to 60% of itself, and typically moves a centre by 0.1 eV, or by 0.3 for an early metal's d and 0.7 for a metal's p."}, "notes": ["Our DFT code projects the states on free atoms' orbitals, made orthogonal by Löwdin's method, and our own script averages over energy, so counts and shares are approximate.", "A shell's centre is the mean energy of the middle 80% of its filled states, over all its element's atoms, and its marks are the means around their 10% and 90% points. Its count includes its share of the bonds, so a formally empty shell has one too.", "What a shell has below the lowest energy that is counted, as in the 2s bands of N, O and F, is left out, so its count can be short.", "Energies are from the Fermi level, and states are counted down to −12 eV. A shell may have gaps between its marks, so its centre is a mean and needn't be a level. Weight in a distant band can pull a mark far out, and the centre too.", "Densities of states are of both spins, and are converged to about 5%, except beside narrow peaks and in dips. Those at the Fermi level are averaged over about 0.1 eV, so beside a steep edge they take in its tail.", "The rest of the states lies in shells that aren't named, such as most elements' outer s, or in no orbital, as between the atoms. Most metals' empty p shells aren't projected on, so their neighbours' counts and shares take in part of that weight.", "The remaining notes are on the crystal's structure and ground state.", "r²SCAN can give a metal moments that are too large, or that the real one lacks, and can choose the wrong order.", "r²SCAN puts the magnetic metals Cr, Fe and Co too low in energy beside many of their compounds, so this crystal's energy above the hull may be too high."], "caution": "The crystal's structure or ground state is in some doubt; see the notes after the results.", "structure": {"cell": {"a": 4.538, "c": 4.339}, "sites": [["Co", "6g", 0.3263, 0, 0], ["N", "2c", "1/3", "2/3", 0.25]], "relaxed_in": "r²SCAN", "starting_structure": "a calculated one from the Materials Cloud three-dimensional crystals database, as copied in the data set Massive Atomic Diversity"}, "values": {"filled_shells": {"Co 3d": {"electrons_per_atom": 7.7, "centre_eV": -2.6, "lower_mark_eV": -5.4, "upper_mark_eV": -0.8}, "N 2p": {"electrons_per_atom": 4.3, "centre_eV": -7.51, "lower_mark_eV": -8.7, "upper_mark_eV": -3.7}}, "states_at_the_fermi_level_per_eV_per_atom": 0.43, "mean_states_per_eV_per_atom_in_ranges_from_the_fermi_level": {"−1.5 to 0 eV": 1.04, "−0.3 to 0 eV": 0.48, "0 to 0.3 eV": 0.88, "0 to 1.5 eV": 0.83}, "shares_at_the_fermi_level_percent": {"Co 3d": 90, "N 2p": 6, "the rest": 4}, "states_at_the_fermi_level_per_eV_per_atom_of_its_element": {"Co 3d": 0.51, "N 2p": 0.095}}, "ground_state": {"method": "r²SCAN", "program": "our DFT code", "energy_above_hull_meV_per_atom": 174, "magnetic_order": "antiferromagnetic"}, "notes_on_the_results": {"notes": ["Within 1.5 eV of the Fermi level the density of states, per eV and atom and averaged over about 0.1 eV, is highest (1.59) at −1.40 eV. Within 1.5 eV of the Fermi level it is lowest (0.31) at the upper end of that range.", "The remaining notes are on the crystal's structure and ground state.", "In its magnetic order, a distortion shifts atoms by up to 0.03 Å, which is averaged out in the structure that is given."]}, "run_times": {"this_property": ["Our DFT code, r²SCAN single point with density of states (16 atoms, 324 k-points, 2,312-point k-mesh for the density of states, spin-polarised): 44 s on 16 vCPUs (AMD EPYC)."]}}